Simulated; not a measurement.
{"material": "amorphous Mg₀.₆Zn₀.₄O₀.₈₆N₀.₁ on GaN", "family": "amorphous insulators on GaN and silicon carbide", "design": {"channel": "GaN", "host": "Mg", "guest": "Zn", "share": 0.4, "nitrogen": 0.1}, "what": "one cell of amorphous Mg₀.₆Zn₀.₄O₀.₈₆N₀.₁", "formula": "Mg42Zn28N6O61", "method": "Quenched from the melt with the learned potential PET-MAD, which also gave the vibrations, and relaxed with its cell in r²SCAN (our DFT code). The gap with vibrations is from one snapshot, so its difference from the gap at rest is noisy. A gap is at Γ. It passes over one filled level for every 20 anions, and up to as many empty ones that are spread over fewer than ten atoms. The optical permittivity is from r²SCAN in VASP.", "check_against_measurements": {"summary": "Barriers for holes were compared with 18 photoemission values from three groups, mostly of simple oxides on GaN. A change of insulator within one group's values was 0.63 eV off, against 1.03 eV for predicting no change, but among the metal oxides alone it was hardly better than predicting no change. Barriers for electrons failed the same check (1.6 eV off, no better than no change), and oxynitrides, the interface's own dipole and the other properties are unchecked.", "properties": {"barrier for holes": {"bar": "missed, with an error in a change of 0.63 eV, where 0.5 was allowed and predicting no change gives 1.03", "least_change_taken_as_resolved": "0.65 eV"}}, "failed": {"barrier for electrons": "an error in a change of 1.63 eV, against a bar of 0.50 and 1.60 for predicting no change"}}, "known_limit": "Against 12 measured cases on GaN and SiC, ten of this method's conduction edges were within about 0.8 eV, as often high as low. MgO's was about 3 eV too low, and that of an oxide of Al and Ti 1.5 eV too high. So a change in the barrier for electrons between insulators was no better than predicting none.", "caveats": ["By our own rule, a cell is partly crystallised if its cations' strongest Bragg peak is over half a perfect crystal's. Glassy ones have 0.15 to 0.4 of it, and some lie between.", "The hybrid's gaps of these glasses can miss those of real films by about 2 eV either way. Silica's is 9.9 eV against a measured 8.9 (Afanas'ev and Stesmans, 2000), and MgO's barriers on GaN are 2.3 eV for holes and 0.1 for electrons, against a measured 1.2 and 2.8 (Supardan and colleagues, 2019)."], "quench_ps": 13.8, "partly_crystallised": false, "density_g_cm3": 3.901, "optical_permittivity_zz": 3.627, "gap_ev": {"r2scan": 1.757, "hse06": 2.72, "dielectric_dependent_pbe0": 3.663, "dielectric_dependent_pbe0_with_vibrations": 3.423}, "cations": {"Mg": {"anions_around": 4.452, "median_bond_angstrom": 2.026}, "Zn": {"anions_around": 3.607, "median_bond_angstrom": 1.975}}, "largest_force_left_ev_angstrom": 0.045, "structure_from_learned_potential": {"lattice_angstrom": [[11.871, 0.0, 0.0], [0.0, 11.871, 0.0], [0.0, 0.0, 11.871]], "sites_fractional": [["O", 0.9052, 0.4586, 0.021], ["Mg", 0.9593, 0.3256, 0.4194], ["O", 0.1978, 0.3044, 0.6569], ["O", 0.4941, 0.8419, 0.4211], ["Mg", 0.2983, 0.6375, 0.6601], ["O", 0.5706, 0.4429, 0.3319], ["Mg", 0.2766, 0.8798, 0.1705], ["Mg", 0.2077, 0.2567, 0.812], ["Zn", 0.4393, 0.6964, 0.0908], ["O", 0.5339, 0.9916, 0.6466], ["Zn", 0.7688, 0.3608, 0.0276], ["O", 0.7107, 0.0111, 0.0245], ["O", 0.251, 0.0288, 0.0968], ["O", 0.7301, 0.1843, 0.6299], ["Zn", 0.7084, 0.5324, 0.3503], ["O", 0.9886, 0.3352, 0.2575], ["Mg", 0.8409, 0.7532, 0.2386], ["Zn", 0.5761, 0.407, 0.1608], ["Zn", 0.5495, 0.7853, 0.2592], ["O", 0.2004, 0.6808, 0.3529], ["Mg", 0.8367, 0.8934, 0.0204], ["O", 0.4305, 0.6676, 0.2529], ["Mg", 0.9597, 0.4733, 0.1806], ["Zn", 0.8613, 0.4646, 0.8151], ["Zn", 0.0579, 0.5167, 0.9939], ["O", 0.2535, 0.0062, 0.6385], ["Zn", 0.0216, 0.6475, 0.7029], ["O", 0.7482, 0.3638, 0.8672], ["Mg", 0.9872, 0.1809, 0.2101], ["O", 0.2955, 0.9361, 0.3354], ["O", 0.075, 0.0712, 0.2946], ["O", 0.2621, 0.3161, 0.9561], ["Mg", 0.5832, 0.1347, 0.5754], ["Zn", 0.7425, 0.9308, 0.3583], ["O", 0.4295, 0.1441, 0.2759], ["Mg", 0.7261, 0.7029, 0.8703], ["Zn", 0.9442, 0.7136, 0.9398], ["Mg", 0.6583, 0.2879, 0.7489], ["Mg", 0.1253, 0.9648, 0.9879], ["Zn", 0.2297, 0.0051, 0.4724], ["Mg", 0.4172, 0.5051, 0.298], ["Zn", 0.6089, 0.4687, 0.8902], ["O", 0.9487, 0.1944, 0.5129], ["Mg", 0.5973, 0.8892, 0.9678], ["Mg", 0.8915, 0.2014, 0.6692], ["Mg", 0.3108, 0.1672, 0.6264], ["O", 0.6958, 0.7766, 0.3213], ["Zn", 0.177, 0.556, 0.4534], ["O", 0.6506, 0.4071, 0.6235], ["O", 0.51, 0.3609, 0.8203], ["O", 0.8398, 0.1513, 0.2819], ["Mg", 0.6513, 0.8723, 0.6854], ["O", 0.2204, 0.2523, 0.1894], ["O", 0.6262, 0.1874, 0.4228], ["O", 0.2905, 0.4389, 0.3779], ["Mg", 0.4647, 0.9748, 0.3112], ["O", 0.2191, 0.8866, 0.8786], ["Mg", 0.4176, 0.2633, 0.9071], ["Zn", 0.7661, 0.0481, 0.1773], ["Mg", 0.0703, 0.4196, 0.6255], ["Mg", 0.9951, 0.0589, 0.4362], ["Mg", 0.095, 0.8092, 0.3602], ["O", 0.6284, 0.0058, 0.2689], ["Mg", 0.4851, 0.6647, 0.7907], ["O", 0.8641, 0.6276, 0.7788], ["O", 0.9239, 0.3705, 0.6912], ["O", 0.9196, 0.5611, 0.5545], ["O", 0.2531, 0.1675, 0.444], ["Zn", 0.4186, 0.2105, 0.4206], ["O", 0.4644, 0.1835, 0.0432], ["Zn", 0.4361, 0.8621, 0.59], ["O", 0.6881, 0.5989, 0.5026], ["Mg", 0.3842, 0.2603, 0.1648], ["Mg", 0.2383, 0.3303, 0.4953], ["O", 0.6476, 0.4991, 0.0477], ["O", 0.1443, 0.1202, 0.8849], ["N", 0.8997, 0.0747, 0.787], ["Zn", 0.7492, 0.0465, 0.8376], ["O", 0.844, 0.9935, 0.4592], ["Mg", 0.5995, 0.1661, 0.2662], ["O", 0.0929, 0.408, 0.4565], ["Zn", 0.9596, 0.9247, 0.7791], ["O", 0.4564, 0.9644, 0.9159], ["O", 0.7641, 0.8115, 0.5822], ["N", 0.6795, 0.2724, 0.1419], ["O", 0.6321, 0.5953, 0.793], ["O", 0.6225, 0.1486, 0.8481], ["N", 0.4496, 0.2569, 0.567], ["Zn", 0.4941, 0.0624, 0.7912], ["O", 0.9397, 0.7641, 0.382], ["Mg", 0.5905, 0.5629, 0.6312], ["O", 0.5455, 0.7498, 0.6469], ["Mg", 0.6333, 0.7543, 0.483], ["O", 0.2808, 0.7392, 0.0565], ["Mg", 0.164, 0.8622, 0.6217], ["Mg", 0.6129, 0.3464, 0.4721], ["Zn", 0.8062, 0.6628, 0.6232], ["O", 0.0837, 0.9229, 0.4841], ["O", 0.3532, 0.1595, 0.7907], ["O", 0.1494, 0.5719, 0.6252], ["Mg", 0.7882, 0.1558, 0.4638], ["O", 0.7929, 0.3632, 0.4224], ["O", 0.4518, 0.8928, 0.1583], ["O", 0.0213, 0.1066, 0.0677], ["O", 0.984, 0.8821, 0.9407], ["O", 0.8646, 0.9123, 0.1854], ["Zn", 0.6301, 0.1684, 0.0135], ["Mg", 0.1581, 0.3831, 0.2761], ["O", 0.7057, 0.8731, 0.839], ["Mg", 0.4146, 0.0293, 0.0608], ["O", 0.4295, 0.5423, 0.6565], ["Mg", 0.9154, 0.8564, 0.5247], ["O", 0.0701, 0.628, 0.8804], ["Mg", 0.1838, 0.6684, 0.1815], ["Mg", 0.373, 0.8248, 0.9137], ["Mg", 0.3411, 0.7677, 0.3962], ["O", 0.2963, 0.7773, 0.5612], ["O", 0.1163, 0.8279, 0.1926], ["N", 0.8385, 0.5701, 0.255], ["Mg", 0.1829, 0.1802, 0.0421], ["Mg", 0.8074, 0.4334, 0.5764], ["Zn", 0.7862, 0.3071, 0.266], ["N", 0.8074, 0.726, 0.0242], ["Mg", 0.2557, 0.0239, 0.8033], ["N", 0.1341, 0.5088, 0.1382], ["Zn", 0.017, 0.9559, 0.1977], ["Zn", 0.2617, 0.4314, 0.0704], ["Zn", 0.9764, 0.1181, 0.9152], ["O", 0.4086, 0.4223, 0.149], ["Mg", 0.2362, 0.1057, 0.2738], ["Zn", 0.9092, 0.6067, 0.4023], ["O", 0.5172, 0.74, 0.9562], ["Zn", 0.7738, 0.588, 0.0954], ["Mg", 0.1974, 0.7235, 0.9048], ["Zn", 0.4493, 0.3845, 0.6669], ["O", 0.0124, 0.8131, 0.6755], ["O", 0.3277, 0.7004, 0.8098]]}, "structure_after_r2scan": {"lattice_angstrom": [[11.958, 0.004, 0.005], [0.004, 12.002, -0.065], [0.005, -0.065, 11.602]], "sites_fractional": [["O", 0.9115, 0.4527, 0.0063], ["Mg", 0.9569, 0.3274, 0.4197], ["O", 0.1998, 0.305, 0.6566], ["O", 0.496, 0.842, 0.4199], ["Mg", 0.2992, 0.6368, 0.6575], ["O", 0.5703, 0.4417, 0.3347], ["Mg", 0.2756, 0.8809, 0.169], ["Mg", 0.2051, 0.253, 0.8123], ["Zn", 0.4384, 0.6986, 0.0917], ["O", 0.5382, 0.9907, 0.645], ["Zn", 0.7665, 0.362, 0.0266], ["O", 0.7081, 0.0156, 0.0215], ["O", 0.2509, 0.0296, 0.0968], ["O", 0.7314, 0.1893, 0.6276], ["Zn", 0.7103, 0.5266, 0.3515], ["O", 0.9853, 0.3346, 0.2532], ["Mg", 0.8422, 0.7523, 0.2304], ["Zn", 0.5735, 0.4043, 0.161], ["Zn", 0.552, 0.7842, 0.2591], ["O", 0.2017, 0.682, 0.3519], ["Mg", 0.8309, 0.8919, 0.0158], ["O", 0.4334, 0.6671, 0.2554], ["Mg", 0.9569, 0.4707, 0.1737], ["Zn", 0.8681, 0.4649, 0.827], ["Zn", 0.0636, 0.5178, 0.9898], ["O", 0.2611, 0.0042, 0.6411], ["Zn", 0.017, 0.6454, 0.6952], ["O", 0.7465, 0.3652, 0.8637], ["Mg", 0.987, 0.1792, 0.2124], ["O", 0.2986, 0.9345, 0.3344], ["O", 0.0751, 0.0716, 0.298], ["O", 0.2583, 0.3138, 0.9585], ["Mg", 0.5881, 0.1315, 0.574], ["Zn", 0.748, 0.9298, 0.3519], ["O", 0.4292, 0.1407, 0.2742], ["Mg", 0.7226, 0.7028, 0.8779], ["Zn", 0.9413, 0.7112, 0.9376], ["Mg", 0.6548, 0.2893, 0.7468], ["Mg", 0.1202, 0.9614, 0.9895], ["Zn", 0.2345, 0.0014, 0.4745], ["Mg", 0.4185, 0.5051, 0.3001], ["Zn", 0.6097, 0.4694, 0.8865], ["O", 0.949, 0.1963, 0.5124], ["Mg", 0.5906, 0.8935, 0.9713], ["Mg", 0.8901, 0.2056, 0.6714], ["Mg", 0.3139, 0.1666, 0.6255], ["O", 0.6984, 0.777, 0.3179], ["Zn", 0.1791, 0.5548, 0.4509], ["O", 0.6516, 0.4106, 0.6245], ["O", 0.5082, 0.362, 0.8219], ["O", 0.8389, 0.1535, 0.28], ["Mg", 0.6517, 0.8722, 0.6895], ["O", 0.2184, 0.2514, 0.1937], ["O", 0.6297, 0.1869, 0.4196], ["O", 0.2899, 0.4403, 0.3785], ["Mg", 0.4673, 0.973, 0.3102], ["O", 0.2158, 0.8852, 0.8768], ["Mg", 0.4142, 0.2677, 0.9085], ["Zn", 0.7671, 0.0516, 0.174], ["Mg", 0.075, 0.4194, 0.6277], ["Mg", 1.0, 0.0583, 0.4448], ["Mg", 0.0968, 0.8086, 0.3617], ["O", 0.6296, 0.0051, 0.2669], ["Mg", 0.4857, 0.6681, 0.7917], ["O", 0.8615, 0.6288, 0.7859], ["O", 0.9285, 0.3737, 0.6943], ["O", 0.9181, 0.5669, 0.5596], ["O", 0.2574, 0.1645, 0.4476], ["Zn", 0.4228, 0.2084, 0.4216], ["O", 0.4626, 0.1845, 0.0433], ["Zn", 0.4376, 0.8623, 0.5914], ["O", 0.69, 0.6027, 0.5035], ["Mg", 0.3803, 0.2608, 0.1672], ["Mg", 0.2371, 0.3278, 0.4918], ["O", 0.6462, 0.4978, 0.0492], ["O", 0.1429, 0.1176, 0.8825], ["N", 0.8969, 0.072, 0.7825], ["Zn", 0.7489, 0.0489, 0.8404], ["O", 0.8484, 0.9926, 0.4577], ["Mg", 0.5984, 0.1633, 0.2615], ["O", 0.0925, 0.4063, 0.4539], ["Zn", 0.9562, 0.9223, 0.7763], ["O", 0.4502, 0.9653, 0.9115], ["O", 0.7653, 0.8135, 0.5846], ["N", 0.6775, 0.2737, 0.1404], ["O", 0.6308, 0.5975, 0.7939], ["O", 0.6219, 0.1495, 0.8441], ["N", 0.4568, 0.2532, 0.5709], ["Zn", 0.4926, 0.0663, 0.789], ["O", 0.942, 0.7637, 0.3787], ["Mg", 0.5899, 0.5629, 0.6295], ["O", 0.5461, 0.7517, 0.6485], ["Mg", 0.6365, 0.7562, 0.4821], ["O", 0.2804, 0.7394, 0.0573], ["Mg", 0.1673, 0.8624, 0.6286], ["Mg", 0.6169, 0.3427, 0.4736], ["Zn", 0.8011, 0.6656, 0.6301], ["O", 0.0876, 0.9228, 0.4877], ["O", 0.3526, 0.1606, 0.7933], ["O", 0.1511, 0.5713, 0.6232], ["Mg", 0.7912, 0.1528, 0.4603], ["O", 0.7934, 0.3667, 0.4237], ["O", 0.4524, 0.8928, 0.1532], ["O", 0.0219, 0.1021, 0.0686], ["O", 0.9797, 0.88, 0.9394], ["O", 0.8611, 0.9152, 0.1861], ["Zn", 0.6273, 0.1734, 0.0106], ["Mg", 0.1529, 0.3846, 0.2759], ["O", 0.7066, 0.8711, 0.8469], ["Mg", 0.4125, 0.0325, 0.0611], ["O", 0.4298, 0.542, 0.6529], ["Mg", 0.9153, 0.8551, 0.5243], ["O", 0.0701, 0.629, 0.8772], ["Mg", 0.1808, 0.6697, 0.1796], ["Mg", 0.3701, 0.825, 0.915], ["Mg", 0.3433, 0.7677, 0.3947], ["O", 0.2983, 0.7777, 0.5624], ["O", 0.1155, 0.8313, 0.1901], ["N", 0.8384, 0.5663, 0.2542], ["Mg", 0.1802, 0.1779, 0.0431], ["Mg", 0.8089, 0.4376, 0.5825], ["Zn", 0.7853, 0.307, 0.2648], ["N", 0.8092, 0.7258, 0.0336], ["Mg", 0.2612, 0.0233, 0.8092], ["N", 0.1322, 0.5095, 0.1398], ["Zn", 0.0127, 0.9558, 0.2024], ["Zn", 0.26, 0.4315, 0.0725], ["Zn", 0.976, 0.1126, 0.9134], ["O", 0.4076, 0.4198, 0.1494], ["Mg", 0.2356, 0.104, 0.2753], ["Zn", 0.9069, 0.6095, 0.4029], ["O", 0.5161, 0.7433, 0.9557], ["Zn", 0.7652, 0.5896, 0.0991], ["Mg", 0.1958, 0.7238, 0.9023], ["Zn", 0.4484, 0.386, 0.6645], ["O", 0.0134, 0.8104, 0.6738], ["O", 0.328, 0.6992, 0.8102]]}, "run_times": ["r²SCAN and HSE06 on the channel's crystal in our DFT code (4 atoms): 11 s on 16 vCPUs (Intel Xeon).", "melt, quench and vibrations of the glass with PET-MAD, 6 runs (137 atoms): 4,826 to 5,172 s each on 4 vCPUs (AMD EPYC).", "r²SCAN relaxation of the glass in our DFT code, 6 runs (137 atoms): 241 to 617 s each on 16 vCPUs (AMD EPYC, Intel Xeon).", "levels of the glass in our DFT code, once with HSE06 and twice with dielectric-dependent PBE0, 6 runs (137 atoms): 644 to 984 s each on 16 vCPUs (Intel Xeon).", "melt and quench of the insulator on the channel with PET-MAD, 10 runs (323 atoms): 1,481 to 2,427 s each on 16 vCPUs (AMD EPYC).", "r²SCAN relaxation of the stack in our DFT code, 10 runs (413 atoms): 422 to 1,363 s each on 16 vCPUs (Intel Xeon)."]}